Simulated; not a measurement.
{"formula": "Ca(NH2SO3)2·4H2O", "space_group": "C2/c", "property": "refractive index and optical absorption", "method": {"name": "r²SCAN+rVV10 by independent particles, moved to HSE06's gap, without excitons, local fields, phonons or spin–orbit coupling", "program": "dft", "known_error": "In our tests on 54 crystals with direct gaps over 1.2 eV, it missed the refractive index measured below the gap by 3% on average, while Abbe numbers were about a quarter too high, and absorption near the edge was often only half the measured."}, "notes": ["Local fields would lower the index and the absorption most for light polarised perpendicular to its layers. In our tests on four layered semiconductors, that index less the one within the layers was 0.2 to 0.6 too high, so a large birefringence may be half the real one, and a small one many times too small or of the wrong sign.", "The onsets share the error of HSE06's gap. In our tests on 19 crystals other than halides to which it gave over 6 eV, HSE06 missed the measured gap, mostly an edge of absorption, by 0.65 eV on average, and was usually too narrow.", "The remaining notes are on the crystal's structure and ground state.", "The gap in r²SCAN+rVV10 is typically 20 to 30% too narrow, by our tests."], "values": {"refractive_index_at_long_wavelengths": 1.55, "electronic_permittivity": 2.41, "refractive_index_at_589_nm": 1.56, "refractive_index_at_589_nm_by_polarisation": {"perpendicular to the ab plane": 1.55, "along a": 1.57, "along b": 1.57}, "birefringence_at_long_wavelengths": 0.029, "birefringence_at_589_nm": 0.029, "abbe_number": 82, "onset_of_direct_absorption_at_1_per_μm_eV": 8.01, "onset_above_band_gap_eV": 1.23, "onset_of_direct_absorption_at_10_per_μm_eV": 9.0, "direct_absorption_at_589_nm_per_μm": 0, "efficiency_of_an_ideal_solar_cell_0.5_μm_thick_by_direct_absorption_percent": 0.0}, "structure": {"cell": {"a": 11.687, "b": 7.492, "c": 11.261, "beta": 99.22}, "sites": [["Ca", "4e", 0, 0.0654, 0.25], ["N", "8f", 0.138, 0.3963, 0.7908], ["H", "8f", 0.0491, 0.3136, 0.4635], ["H", "8f", 0.0718, 0.3733, 0.101], ["H", "8f", 0.0853, 0.1214, 0.9932], ["H", "8f", 0.1408, 0.3094, 0.861], ["H", "8f", 0.1691, 0.4783, 0.3106], ["H", "8f", 0.1909, 0.0169, 0.9542], ["S", "8f", 0.1866, 0.3033, 0.6798], ["O", "8f", 0.02, 0.2702, 0.0889], ["O", "8f", 0.1179, 0.0754, 0.9245], ["O", "8f", 0.1252, 0.1334, 0.6602], ["O", "8f", 0.1582, 0.4275, 0.5773], ["O", "8f", 0.1874, 0.226, 0.2945]], "relaxed_in": "r²SCAN+rVV10", "starting_structure": "a calculated one from the Materials Project"}, "ground_state": {"method": "r²SCAN+rVV10", "program": "dft", "energy_above_hull_meV_per_atom": 65, "magnetic_order": "none"}, "notes_on_the_results": {"notes": ["Every transition is moved up by 1.27 eV, which makes the least direct gap 6.82 eV, as in HSE06. The band gap in HSE06 is 6.77 eV, and without phonons nothing is absorbed between the two.", "The transition across r²SCAN+rVV10's least direct gap, at Γ, is weak: its Kane energy 2|p|²/m is 0.09 eV, as a mean over polarisations. That is summed over the 2 transitions within about 0.03 eV of the lowest. The first transition at that point whose mean Kane energy is 1 eV or more lies 1.70 eV higher.", "Direct absorption that is under 1 per μm, but can still matter in a thick piece, begins at the least direct gap of 6.82 eV.", "Some polarisation reaches 1 per μm at 7.60 eV, and at 8.42 eV all of them do, a spread of 0.82 eV. The first polarisation lies nearly perpendicular to the bc plane and the last along b, 90° apart.", "Up to 14 eV, the mean ε₂, smoothed, has a peak of 2.9 at 11.8 eV."]}, "run_times": {"this_property": ["HSE06 single point with band energies (54 atoms, 16 k-points, bands at 3 k-points): 41 s on 16 vCPUs (AMD EPYC).", "r²SCAN+rVV10 single point with independent-particle optics, 2 runs (54 atoms, 32 k-points): 25 s (1 k-point for the optics, 101 empty bands) and 4.6 min (141 empty bands) on 16 vCPUs (AMD EPYC).", "Together these used 91 vCPU-minutes."]}}